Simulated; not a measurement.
{"material": "amorphous Al₅₉Sc₃₄Hf₇ oxide", "nominal_atomic_percent": {"Al": 23.27, "Hf": 2.76, "O": 60.55, "Sc": 13.41}, "how_its_cells_were_made": "The learned potential PET-MAD-S 1.6 cooled 6 melts of about 100 atoms (starting temperature 3100 to 3600 K) at 68 to 220 K/ps, with its pressure corrected to DFT's, to 45% of their starting temperature, and then to 300 K in a few ps. VASP, in r²SCAN+rVV10 without spin, then relaxed each glass's atoms and volume at 0 K. Springs kept the hot anions from pairing. So fast a quench leaves more disorder than a real glass has, and the composition may really crystallise or unmix.", "cell": "Number 2 of 6. One cell's values scatter about the glass's.", "atoms_in_the_cell": {"Al": 23, "Hf": 3, "O": 60, "Sc": 13}, "structure": {"method": "A learned potential's quench, last relaxed in r²SCAN+rVV10 by our DFT code.", "cubic_cell_side_angstrom": 10.231, "positions_angstrom": {"Al": [[4.47, 8.64, 1.39], [7.93, 4.66, 1.56], [9.78, 2.38, 5.34], [1.57, 3.1, 3.32], [7.79, 9.55, 8.0], [6.65, 1.89, 4.77], [2.06, 0.59, 1.8], [7.58, 3.76, 7.19], [3.64, 0.64, 4.15], [9.87, 1.84, 8.78], [4.54, 3.87, 3.62], [2.72, 7.37, 9.8], [4.74, 7.43, 4.37], [1.95, 3.04, 0.23], [1.93, 8.46, 3.33], [4.29, 5.95, 7.42], [0.11, 5.42, 5.24], [7.07, 9.33, 0.63], [10.03, 9.3, 5.61], [9.74, 4.42, 9.7], [6.89, 1.62, 9.08], [0.38, 6.96, 8.04], [7.85, 7.2, 6.46]], "Hf": [[5.17, 9.27, 6.7], [1.77, 0.55, 7.26], [4.51, 2.5, 6.68]], "O": [[8.25, 8.83, 9.56], [7.01, 5.37, 6.73], [0.96, 7.63, 2.14], [4.43, 9.33, 4.79], [0.09, 0.83, 5.96], [0.73, 8.64, 7.08], [5.86, 0.92, 6.03], [8.15, 8.7, 1.91], [3.56, 1.58, 8.13], [6.19, 2.91, 7.89], [7.73, 3.05, 2.13], [2.96, 3.99, 9.43], [8.83, 6.81, 7.96], [2.75, 1.48, 0.5], [5.51, 2.19, 10.12], [8.8, 6.21, 5.17], [6.61, 7.54, 5.0], [5.75, 3.5, 4.96], [3.75, 4.37, 6.8], [1.06, 2.41, 7.83], [4.95, 3.95, 1.87], [6.06, 0.05, 8.55], [3.09, 9.51, 2.46], [10.13, 2.48, 3.59], [0.41, 3.82, 5.84], [0.46, 5.51, 3.54], [2.33, 1.52, 3.23], [8.36, 1.05, 8.22], [5.3, 5.72, 8.77], [7.69, 0.93, 0.56], [3.47, 8.94, 10.14], [8.67, 3.55, 8.57], [1.74, 3.9, 1.74], [0.37, 0.24, 1.63], [0.56, 0.27, 9.01], [7.54, 5.85, 2.8], [1.53, 9.22, 4.83], [5.06, 5.67, 3.8], [5.39, 8.0, 2.79], [3.33, 9.37, 7.37], [6.72, 5.13, 0.37], [8.06, 2.79, 5.69], [1.12, 6.23, 6.41], [7.54, 0.85, 3.6], [4.42, 7.19, 6.18], [4.98, 1.73, 3.54], [2.85, 4.13, 3.97], [9.32, 8.58, 4.12], [2.88, 6.71, 8.17], [6.56, 8.04, 7.62], [8.4, 9.06, 6.4], [5.47, 10.14, 1.19], [0.14, 2.8, 0.02], [3.09, 1.42, 5.69], [6.02, 7.8, 0.39], [2.91, 7.16, 4.02], [9.33, 5.38, 0.85], [0.97, 7.68, 9.62], [3.54, 6.66, 1.09], [0.63, 5.26, 8.73]], "Sc": [[7.37, 9.01, 3.72], [6.9, 5.37, 4.71], [10.13, 9.13, 0.15], [2.21, 5.74, 2.56], [9.01, 1.45, 2.19], [6.04, 1.88, 1.79], [1.78, 4.29, 7.49], [4.89, 4.12, 9.94], [5.62, 6.18, 1.82], [7.02, 6.72, 9.19], [4.23, 0.51, 9.65], [9.41, 6.98, 2.86], [2.4, 7.82, 6.15]]}}, "density": {"method": "The volume that VASP's r²SCAN+rVV10 gave after the learned potential's quench.", "known_error": "It was 4% from the measured density (root mean square) in 45 oxide glasses and dense films.", "g_per_cm3": 4.19}, "thermal_conductivity": {"method": "Calculated by the harmonic theory of Allen and Feldman, in r²SCAN+rVV10 without spin, by our plane-wave PAW DFT code. That relaxed the cell's atoms again at its volume, to 0.003 eV/Å, and found its force constants by perturbation theory, at 500 eV and Γ. They were interpolated to 4×4×4 wavevectors, with the long-ranged forces of the Born charges. A mode's diffusivity sums its couplings to the others by the heat flux, and we gave that sum's delta function a Gaussian's standard deviation of 1.4 meV, which is four spacings of the lower half of the modes. The modes have Bose–Einstein statistics, and the structure is frozen at every temperature. Anharmonicity, the long free paths of sound waves, any electrons' heat and a film's interfaces are left out.", "known_error": "It usually reads low, and it failed its check on films. For about 55 bulk oxide glasses at room temperature, it gave a median 0.8 of the measured value, and 0.65 to 1.1 for eight in ten. About a quarter of those were measured as diffusivities, which we multiplied by our own heat capacities. For 19 oxide and nitride films the median was 0.8 too, but that range was 0.5 to 1.6, and it predicted the changes between one laboratory's films no better than assuming none. In–Zn and In–Ga–Zn oxides read 0.45 to 0.75, and no oxide of Hf or Zr could be checked. Other temperatures are nearly unchecked, and the cold values can be much lower still, as Si₃N₄'s was at 100 K.", "at_300_k_w_per_m_k": 1.34, "along_x_y_and_z_at_300_k_w_per_m_k": [1.35, 1.33, 1.33], "by_temperature_w_per_m_k": {"100 K": 0.53, "150 K": 0.831, "200 K": 1.06, "250 K": 1.22, "300 K": 1.34, "400 K": 1.49, "500 K": 1.57, "600 K": 1.62}}, "dielectric_response": {"method": "Perturbation theory in r²SCAN+rVV10 by our DFT code, on a shifted 2×2×2 mesh, with the ions' part from the harmonic modes at Γ. One soft mode can dominate that part in a cell.", "known_error": "These weren't themselves checked against measurements. In 356 oxide cells both constants were a median 2% above those of a method in VASP, whose static constant erred by about 25% against measured oxides. That one was 1.6 to 1.8 times too high for five of nine films with much La or Zr, and only 0.4 to 0.6 of the four highest measured constants, those of Nb₂O₅, SrTa₂O₆, LaLuO₃ and a bismuth borate.", "electronic_dielectric_constant": 3.6, "static_dielectric_constant": 15.4, "mean_born_charges_e": {"Al": 2.88, "Hf": 4.76, "O": -2.13, "Sc": 3.63}}, "notes_on_the_results": {"remarks": ["1 of the 6 melts showed Bragg peaks at first, and ended amorphous only when cooled again, faster."]}, "run_times": ["r²SCAN+rVV10 relaxation, perturbation theory with a field and Allen–Feldman sums in our DFT code (99 atoms): 349 s on 16 vCPUs (AMD EPYC)."]}